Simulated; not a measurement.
{"formula": "HgAs", "space_group": "R-3m", "property": "refractive index and optical absorption", "method": {"name": "r²SCAN+rVV10 by independent particles, moved to HSE06's gap, without excitons, local fields, phonons or spin–orbit coupling", "program": "dft", "known_error": "In our tests on 54 crystals with direct gaps over 1.2 eV, it missed the refractive index measured below the gap by 3% on average, while Abbe numbers were about a quarter too high, and absorption near the edge was often only half the measured."}, "notes": ["Local fields would lower the index and the absorption most for light polarised perpendicular to its layers. In our tests on four layered semiconductors, that index less the one within the layers was 0.2 to 0.6 too high, so a large birefringence may be half the real one, and a small one many times too small or of the wrong sign. If p, d or f levels of Hg form a band edge, spin–orbit coupling mixes them, which can shrink the spread between polarisations.", "Coordinates of k are in the reciprocal axes of the conventional cell.", "The remaining notes are on the crystal's structure and ground state.", "With spin–orbit coupling a gap in r²SCAN+rVV10 is usually too narrow, so it needn't be nearer the real one than the gap without."], "caution": "Some of these results are doubtful; see the notes after them.", "values": {"refractive_index_at_long_wavelengths": 3.81, "electronic_permittivity": 14.5, "refractive_index_at_589_nm": 5.09, "refractive_index_at_589_nm_by_polarisation": {"across c": 4.9, "along c": 5.46}, "birefringence_at_long_wavelengths": 0.072, "birefringence_at_589_nm": 0.565, "abbe_number": null, "onset_of_direct_absorption_at_1_per_μm_eV": 1.44, "onset_above_band_gap_eV": 0.95, "onset_of_direct_absorption_at_10_per_μm_eV": 1.69, "direct_absorption_at_589_nm_per_μm": 29, "efficiency_of_an_ideal_solar_cell_0.5_μm_thick_by_direct_absorption_percent": 6.6}, "structure": {"cell": {"a": 3.525, "c": 30.062}, "sites": [["Hg", "6c", 0, 0, 0.2109], ["As", "6c", 0, 0, 0.3565]], "relaxed_in": "r²SCAN+rVV10", "starting_structure": "a calculated one from the Alexandria database"}, "ground_state": {"method": "r²SCAN+rVV10", "program": "dft", "energy_above_hull_meV_per_atom": 35, "magnetic_order": "none"}, "notes_on_the_results": {"notes": ["Every transition is moved up by 0.14 eV, which makes the least direct gap 1.32 eV, as in HSE06. The band gap in HSE06 is 0.49 eV, and without phonons nothing is absorbed between the two.", "The transition across r²SCAN+rVV10's least direct gap, at the zone-boundary point k = (0, 0, 1.5), is allowed: its Kane energy 2|p|²/m is 6.40 eV, as a mean over polarisations (0.00 across c and 19 along c).", "Some polarisation reaches 1 per μm at 1.35 eV, and at 1.45 eV all of them do, a spread of 0.10 eV. By axis, it is first reached at 1.45 eV across c and 1.35 eV along c.", "Up to 8 eV, the mean ε₂, smoothed by 0.1 eV, has peaks of 22 at 3.1 eV and 6.3 at 6.6 eV.", "Light of 589 nm lies above the direct gap, so the index there is the real part of a complex one, which we haven't tested and which can change fast with the wavelength. The mean index doesn't rise from 656 nm to 486, where it is 4.93 and 4.23, so it has no Abbe number.", "Sunlight (AM1.5G) offers 66.8 mA/cm² above the band gap of 0.49 eV, of which a film 500 nm thick on a mirror, with no reflection at its front, absorbs 32.5 by direct transitions. With only the radiative loss of a perfect absorber with that gap, a film's efficiency would be 6.6%. With so indirect a gap a real film also absorbs with a phonon's help, as silicon does, and could be far more efficient.", "Spin–orbit coupling, which is left out, narrows the least direct gap by 0.11 eV, and may move the onsets by as much.", "The onsets share the error of HSE06's gap. In our tests on 27 semiconductors to which it gave under 1 eV, HSE06 missed the measured gap by 0.2 eV on average.", "The remaining notes are on the crystal's structure and ground state.", "In r²SCAN+rVV10, a gap as narrow as this crystal's is often half the real one, or less."]}, "run_times": {"this_property": ["HSE06 single point with band energies (4 atoms, 169 k-points, bands at 9 k-points): 11 s on 16 vCPUs (AMD EPYC).", "r²SCAN+rVV10 single point with independent-particle optics (4 atoms, 432 k-points, 56 bands, k·p interpolation between the k-points): 32 s on 4 vCPUs (Intel Xeon).", "r²SCAN+rVV10 single point with independent-particle optics (4 atoms, 432 k-points, 1 k-point for the optics, 7 empty bands): 16 s on 4 vCPUs (Intel Xeon).", "Together these used 6.1 vCPU-minutes."]}}